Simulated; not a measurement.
{"formula": "C16H11ClN2O4", "space_group": "P-1", "property": "refractive index and optical absorption", "method": {"name": "r²SCAN+rVV10 by independent particles, moved to HSE06's gap, without excitons, local fields, phonons or spin–orbit coupling", "program": "dft", "known_error": "In our tests on three crystals of molecules or rare-gas atoms the refractive index was 6 to 9% too high, partly because their relaxed cells are denser than the measured ones."}, "notes": ["Local fields, which are strong in a molecule or a molecular ion, would lower the index most along its bonds, and can halve the birefringence, though they hardly changed a carbonate's.", "The onsets rest on HSE06's gap, which is too narrow in such crystals, and leave out excitons, which lower a real edge and so take back much of that error, or reverse it. In our two tests, that gap lay 0.3 and 0.4 eV above the measured edge of absorption.", "Coordinates of k are in the reciprocal axes of the conventional cell.", "The remaining notes are on the crystal's structure and ground state.", "In a crystal of molecules, the gap in r²SCAN+rVV10 was typically 35 to 45% narrower than by G₀W₀ in our tests."], "values": {"refractive_index_at_long_wavelengths": 1.89, "electronic_permittivity": 3.56, "refractive_index_at_589_nm": 1.97, "refractive_index_at_589_nm_by_polarisation": {"at 6° from a": 1.55, "at 49° from b": 2.01, "at 32° from c": 2.28}, "birefringence_at_long_wavelengths": 0.605, "birefringence_at_589_nm": 0.725, "abbe_number": 13, "onset_of_direct_absorption_at_1_per_μm_eV": 3.18, "onset_above_band_gap_eV": 0.09, "onset_of_direct_absorption_at_10_per_μm_eV": 3.87, "direct_absorption_at_589_nm_per_μm": 0, "efficiency_of_an_ideal_solar_cell_0.5_μm_thick_by_direct_absorption_percent": 2.8}, "structure": {"cell": {"a": 6.742, "b": 7.374, "c": 14.15, "alpha": 75.34, "beta": 88.69, "gamma": 80.3}, "sites": [["C", "2i", 0.0975, 0.0835, 0.2226], ["C", "2i", 0.0981, 0.0983, 0.3172], ["C", "2i", 0.1503, 0.9031, 0.2033], ["C", "2i", 0.1543, 0.8772, 0.1079], ["C", "2i", 0.1514, 0.9318, 0.3924], ["C", "2i", 0.2011, 0.7418, 0.2838], ["C", "2i", 0.204, 0.6985, 0.0925], ["C", "2i", 0.2526, 0.5393, 0.1728], ["C", "2i", 0.2525, 0.5595, 0.2668], ["C", "2i", 0.2669, 0.3462, 0.5616], ["C", "2i", 0.281, 0.345, 0.7369], ["C", "2i", 0.3033, 0.24, 0.6669], ["C", "2i", 0.3087, 0.2538, 0.8352], ["C", "2i", 0.3565, 0.0416, 0.6997], ["C", "2i", 0.361, 0.0575, 0.8676], ["C", "2i", 0.3845, 0.9522, 0.7991], ["H", "2i", 0.0556, 0.2075, 0.1621], ["H", "2i", 0.0592, 0.233, 0.3361], ["H", "2i", 0.1189, 1.0026, 0.0477], ["H", "2i", 0.1545, 0.9405, 0.4677], ["H", "2i", 0.2071, 0.6774, 0.0192], ["H", "2i", 0.2437, 0.4982, 0.7139], ["H", "2i", 0.2504, 0.6018, 0.475], ["H", "2i", 0.2911, 0.3998, 0.1591], ["H", "2i", 0.2907, 0.4387, 0.3293], ["H", "2i", 0.3843, -0.0113, 0.9445], ["H", "2i", 0.4234, 0.799, 0.8218], ["O", "2i", 0.2241, 0.2732, 0.4983], ["O", "2i", 0.2373, 0.5406, 0.8762], ["O", "2i", 0.2832, 0.5264, 0.5474], ["O", "2i", 0.3108, 0.2847, 0.9932], ["N", "2i", 0.2009, 0.7609, 0.3771], ["N", "2i", 0.2839, 0.3673, 0.9062], ["Cl", "2i", 0.4, 0.8957, 0.6217]], "relaxed_in": "r²SCAN+rVV10", "starting_structure": "a measured one from the Crystallography Open Database"}, "ground_state": {"method": "r²SCAN+rVV10", "program": "dft", "energy_above_hull_meV_per_atom": 347, "magnetic_order": "none"}, "notes_on_the_results": {"notes": ["Every transition is moved up by 0.76 eV, which makes the least direct gap 3.13 eV, as in HSE06. The band gap in HSE06 is 3.09 eV, and without phonons nothing is absorbed between the two.", "The transition across r²SCAN+rVV10's least direct gap, at a point near k = (0.1, 0.01, 0.23), is forbidden or nearly so: its Kane energy 2|p|²/m is under 0.01 eV. The first transition at that point whose mean Kane energy is 1 eV or more lies 1.57 eV higher.", "Some polarisation reaches 1 per μm at 3.15 eV, and each has done so by 3.60 eV. But they don't all reach it at once until 3.95 eV.", "Up to 10 eV, the mean ε₂, smoothed by 0.1 eV, has 7 peaks, of which the lowest in energy and the most prominent are 3.5 at 4.0 eV, 3.9 at 4.7 eV, 7.1 at 5.4 eV and 2.1 at 6.2 eV.", "Sunlight (AM1.5G) offers 1.4 mA/cm² above the band gap of 3.09 eV, of which a film 500 nm thick on a mirror, with no reflection at its front, absorbs 1.1. With only the radiative loss of a perfect absorber with that gap, a film's efficiency would be 2.8%.", "The remaining notes are on the crystal's structure and ground state.", "Its volume ends 5% smaller than in the measured structure from which it began. The calculation leaves out thermal and zero-point expansion."]}, "run_times": {"this_property": ["HSE06 single point with band energies (68 atoms, 18 k-points, bands at 8 k-points): 82 s on 32 vCPUs (Intel Xeon).", "r²SCAN+rVV10 single point with independent-particle optics (68 atoms, 30 k-points, 279 bands, k·p interpolation between the k-points): 39 s on 16 vCPUs (AMD EPYC).", "r²SCAN+rVV10 single point with independent-particle optics (68 atoms, 30 k-points, 1 k-point for the optics, 88 empty bands): 31 s on 16 vCPUs (AMD EPYC).", "Together these used 62 vCPU-minutes."]}}